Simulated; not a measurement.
{"about": "The threshold displacement energy is the least kinetic energy that one atom of a crystal has to be given for a defect to be left behind. It decides which ions and electrons damage the crystal in plasma etching, ion implantation and electron microscopy, and it depends strongly on the direction of the kick.", "case": "Al, bonded to 4 N, in AlN (wurtzite structure), kicked in one direction (about 3° off [1 0 −1 0], 59° from pointing at a bonded neighbour)", "series": ["Displacing Al, bonded to 4 N, in AlN (wurtzite structure), as the kick's direction (indexed in hexagonal axes) changes", "Displacing an atom A, bonded to 4 X, in crystals AX of the wurtzite structure, with the kick's direction fixed (about 3° off [1 0 −1 0], 59° from pointing at a bonded neighbour), as the crystal changes"], "method": "Born–Oppenheimer molecular dynamics in r²SCAN, in VASP (plane waves to 400 eV, the PAW files Al_GW, N_GW_new, the Γ point alone, no spin, and Gaussian smearing of 0.1 eV), in a cell of 192 atoms at the lattice constants of r²SCAN. One atom of the relaxed crystal is given the kick, and our own velocity Verlet integrator moves the atoms on VASP's forces. Friction on the half of the atoms that lie farthest from the kick stands in for the rest of the crystal. A trajectory ends once every atom is back on a site of its own element, though not necessarily its first one, or once the damage has stopped changing. What is left is then relaxed, and counts as damage if an atom is still out of place and the cell lies over 0.5 eV above the perfect one. The kick is raised in strides of 20%, or more while no atom gets far, and the first stride that leaves damage is halved. Where an atom first went over 1.8 bonds and came back, at under two thirds of the threshold, the kicks 9.5% on either side are tried too.", "limits": "The nuclei are classical and start at rest, with no thermal or zero-point motion, which would blur the threshold. The electrons stay in their lowest state without spin, so excited states and doping play no part. The cell as a whole is neutral, though a vacancy and an interstitial in it can take opposite charges. Damage counts as lasting if it's still there at the end, however small the barrier to its healing, so much of it may not survive at room temperature. A stronger kick doesn't always leave more damage, and a narrow window of damage can be missed between the kicks that were tried, or below them.", "tests_of_the_method": "The cell's size, the friction and the rules for ending a trajectory were tested without DFT, on 180 thresholds in eight classical models of Si, diamond, SiC, GaN, CdTe, quartz and MgO, against longer runs in cells of about 4,000 atoms with no friction, and with the damage relaxed in both. Of the thresholds for any damage, 60% were the same and 86% within 20%, but 8% differed by over a factor of 1.5, and those for a vacancy and an interstitial did about as well. In the same models a search in steps of 9.5% found a lower window of damage in a tenth of the cases, a median 30% lower. The PAW files' errors at short range are from two free atoms' energy in r²SCAN, in VASP at 400 eV, less that with all electrons, in PySCF. Of 24 relaxed vacancy–interstitial pairs that were drawn at random (in Al2O3, AlN, GaAs, Ge, MgO, Si3N4, SiC, SiGe, SiO2), and run for 0.5 ps at about 250 K, 24 lasted. ", "lab_check": "In tetrahedral semiconductors this method passed its check against measurements. It sets r²SCAN's least threshold for a vacancy and an interstitial, over 10 to 16 directions, against one study's least threshold for each atom, as measured by irradiation with electrons: Si in Si, 10.4 against 12.9 eV (−19%, Loferski and Rappaport, Phys. Rev. 111, 432 (1958)); Ge in Ge, 9.52 against 14.5 eV (−34%, Loferski and Rappaport, Phys. Rev. 111, 432 (1958)); C in diamond, 31.1 against 35 eV (−11%, Phys. Rev. B 14, 3690 (1976)); C in SiC (3C), 18 against 21 eV (−14%, Limoge, C. R. Physique 9, 370 (2008)); As in GaAs, 10.4 against 10 eV (+4%, Barry et al., IEEE Trans. Nucl. Sci. 37, 1726 (1990)); P in InP, 10.4 against 8 eV (+30%, Massarani and Bourgoin, Phys. Rev. B 34, 2470 (1986)); Ga in GaN, 23.7 against 19 eV (+25%, IEEE Trans. Nucl. Sci. (2002)). The median error is 19%, against a pass mark of 25%. Of the 13 pairs whose measured values differ by a factor of 1.5 or more, 11 are in the right order, against a mark of 80%, and the error in their log ratios is 32% of those ratios' size, against a mark of 50%. Our rule for an empty site was changed after InP's first results had been seen. That is 7 of the 14 atoms that were planned, and the rest were left out for their cost and their little use in chips. Indium in InP wasn't among them, as its two measurements disagree (3 to 4 eV, and 6.7), but our 10.4 eV is at least 55% over both, and with 6.7 the pairs' order would just miss its mark. Our damage may be among any element and has to last only a picosecond or less, whereas a measurement is put down to one element, and sees only defects that last far longer.", "crystal_in_r²SCAN": {"name": "AlN (wurtzite structure)", "axes_in_which_directions_are_indexed_Å": {"a": [3.103, 0.0, 0.0], "b": [-1.552, 2.687, 0.0], "c": [0.0, 0.0, 4.976]}, "volume_per_atom_Å³": 10.37, "masses_Da": {"Al": 26.98, "N": 14.01}, "shortest_distance_between_the_supercell's_images_Å": 13.6, "the_struck_atom's_bonds_Å": {"N": [1.89, 1.89, 1.89, 1.9]}, "the_struck_atom's_Bader_charge": 2.4, "mean_Bader_charges": {"Al": 2.4, "N": -2.4}}, "direction": {"name": "about 3° off [1 0 −1 0], 59° from pointing at a bonded neighbour", "unit_vector": [0.888, 0.459, -0.023], "atoms_near_its_line": [{"element": "N", "ahead_Å": 0.84, "aside_Å": 1.69}, {"element": "N", "ahead_Å": 0.98, "aside_Å": 1.61}, {"element": "Al", "ahead_Å": 2.61, "aside_Å": 1.68}, {"element": "Al", "ahead_Å": 2.76, "aside_Å": 1.43}, {"element": "N", "ahead_Å": 3.59, "aside_Å": 0.53}]}, "threshold_displacement_energy_in_r²SCAN": {"for_any_lasting_damage": {"eV": 93.0, "between_eV": [88.7, 97.2]}, "for_a_vacancy_and_an_interstitial": {"eV": 93.0, "between_eV": [88.7, 97.2]}, "about": "Each is the middle of the two kicks that it lies between. The second needs an empty site: one that is left over when as many sites as possible are each given an atom of their own, within 0.8 of their shortest bond, or 0.65 for an atom of another element that has a nearer site. The second is usually sought up to three times the first, or 153 eV. The first also counts switched bonds and swapped atoms, if they cost over 0.5 eV. Either counts damage among any of the crystal's elements, and not only the struck one."}, "kicks_tried_in_r²SCAN": [{"kick_eV": 11.9, "outcome": "no damage: the crystal healed", "farthest_move_of_the_struck_atom_Å": 1.75, "most_kinetic_energy_of_another_atom_eV": 2.8, "fs": 137, "steps": 53, "drift_in_energy_as_percent_of_the_kick": 1.8}, {"kick_eV": 14.3, "outcome": "no damage: the crystal healed", "farthest_move_of_the_struck_atom_Å": 1.89, "most_kinetic_energy_of_another_atom_eV": 3.1, "fs": 138, "steps": 56, "drift_in_energy_as_percent_of_the_kick": 1.5}, {"kick_eV": 17.2, "outcome": "no damage: the crystal healed", "farthest_move_of_the_struck_atom_Å": 2.03, "most_kinetic_energy_of_another_atom_eV": 3.5, "fs": 138, "steps": 59, "drift_in_energy_as_percent_of_the_kick": 1.1}, {"kick_eV": 20.6, "outcome": "no damage: the crystal healed", "farthest_move_of_the_struck_atom_Å": 2.17, "most_kinetic_energy_of_another_atom_eV": 3.7, "fs": 156, "steps": 69, "drift_in_energy_as_percent_of_the_kick": 0.3}, {"kick_eV": 24.8, "outcome": "no damage: the crystal healed", "farthest_move_of_the_struck_atom_Å": 2.31, "most_kinetic_energy_of_another_atom_eV": 4.0, "fs": 159, "steps": 74, "drift_in_energy_as_percent_of_the_kick": 0.2}, {"kick_eV": 29.7, "outcome": "no damage: the crystal healed", "farthest_move_of_the_struck_atom_Å": 2.48, "most_kinetic_energy_of_another_atom_eV": 4.3, "fs": 120, "steps": 68, "drift_in_energy_as_percent_of_the_kick": 0.1}, {"kick_eV": 35.7, "outcome": "no damage: the crystal healed", "farthest_move_of_the_struck_atom_Å": 2.72, "most_kinetic_energy_of_another_atom_eV": 5.4, "fs": 121, "steps": 73, "drift_in_energy_as_percent_of_the_kick": 0.1}, {"kick_eV": 42.8, "outcome": "no damage: the crystal healed", "farthest_move_of_the_struck_atom_Å": 3.05, "most_kinetic_energy_of_another_atom_eV": 8.2, "fs": 155, "steps": 98, "drift_in_energy_as_percent_of_the_kick": 0.4}, {"kick_eV": 46.9, "outcome": "no damage: the crystal healed", "farthest_move_of_the_struck_atom_Å": 3.36, "most_kinetic_energy_of_another_atom_eV": 9.9, "fs": 203, "steps": 105, "drift_in_energy_as_percent_of_the_kick": -0.1}, {"kick_eV": 51.4, "outcome": "no damage: the crystal healed", "farthest_move_of_the_struck_atom_Å": 3.8, "most_kinetic_energy_of_another_atom_eV": 11.8, "fs": 247, "steps": 126, "drift_in_energy_as_percent_of_the_kick": 0.3}, {"kick_eV": 56.3, "outcome": "no damage: the crystal healed, after 3 Al atoms had changed places", "farthest_move_of_the_struck_atom_Å": 4.54, "most_kinetic_energy_of_another_atom_eV": 14.1, "fs": 499, "steps": 217, "drift_in_energy_as_percent_of_the_kick": 0.3}, {"kick_eV": 61.6, "outcome": "no damage: the crystal healed, after 2 Al atoms had changed places", "farthest_move_of_the_struck_atom_Å": 5.03, "most_kinetic_energy_of_another_atom_eV": 16.4, "fs": 599, "steps": 247, "drift_in_energy_as_percent_of_the_kick": 0.3}, {"kick_eV": 74.0, "outcome": "no damage: the crystal healed, after 2 Al and 2 N atoms had changed places", "farthest_move_of_the_struck_atom_Å": 5.22, "most_kinetic_energy_of_another_atom_eV": 22.3, "fs": 421, "steps": 204, "drift_in_energy_as_percent_of_the_kick": 0.0}, {"kick_eV": 88.7, "outcome": "no damage: the crystal healed, after 2 Al and 2 N atoms had changed places", "farthest_move_of_the_struck_atom_Å": 5.12, "most_kinetic_energy_of_another_atom_eV": 29.1, "fs": 454, "steps": 229, "drift_in_energy_as_percent_of_the_kick": 0.1}, {"kick_eV": 97.2, "outcome": "damage (empty sites: 1 Al; atoms between sites or sharing one: 1 Al)", "farthest_move_of_the_struck_atom_Å": 5.07, "most_kinetic_energy_of_another_atom_eV": 33.0, "stored_energy_eV": 11.48, "fs": 388, "steps": 212, "drift_in_energy_as_percent_of_the_kick": -0.1}, {"kick_eV": 106.0, "outcome": "damage (empty sites: 1 Al; atoms between sites or sharing one: 1 Al)", "farthest_move_of_the_struck_atom_Å": 5.35, "most_kinetic_energy_of_another_atom_eV": 37.0, "stored_energy_eV": 11.48, "fs": 483, "steps": 262, "drift_in_energy_as_percent_of_the_kick": 0.1}], "course_of_the_weakest_damaging_kick_in_r²SCAN": {"kick_eV": 97.2, "columns": ["fs", "the struck atom's distance from its site, Å", "its kinetic energy, eV", "the cell's potential energy, eV"], "rows": [[3.42, 0.89, 91.95, 5.19], [4.72, 1.22, 88.89, 8.07], [7.4, 1.88, 78.98, 16.93], [10.73, 2.61, 49.51, 39.67], [16.26, 3.34, 24.62, 26.19], [24.11, 4.16, 15.06, 40.49], [35.63, 4.59, 0.14, 50.13], [54.58, 4.68, 0.27, 64.78], [82.19, 4.55, 0.34, 66.05], [122.27, 4.43, 1.0, 52.44], [179.98, 4.93, 0.97, 44.08], [270.8, 4.89, 0.14, 36.85]], "highest_potential_energy": {"eV": 68.12, "as_percent_of_the_kick": 70, "fs": 61.8, "the_struck_atom's_distance_from_its_site_Å": 4.67}, "most_kinetic_energy_of_another_atom": {"element": "N", "eV": 33.01, "fs": 15.2}, "closest_approaches_Å": {"Al–Al": 1.59, "Al–N": 1.1, "N–N": 1.1}, "error_of_the_PAW_files_for_two_free_atoms_that_close_as_percent_of_the_kick": {"Al–Al": 0.0, "Al–N": 0.2, "N–N": 0.2}}, "what_it_leaves_in_r²SCAN": {"kick_eV": 97.2, "the_struck_atom_ends": "between sites, 4.8 Å from its start", "empty_sites": [{"element": "Al", "from_the_struck_atom's_site_Å": 0.0}], "atoms_out_of_place": 1, "those_atoms": [{"atom": "the struck Al (number 0)", "moved_Å": 4.79, "nearest_site": "Al", "from_that_site_Å": 1.96, "from_the_nearest_empty_site_or_its_periodic_image_Å": 4.79, "neighbours_Å": [["N", 1.9], ["N", 1.94], ["N", 1.94], ["N", 2.14], ["N", 2.21], ["N", 2.25], ["Al", 2.31], ["Al", 2.32]]}], "atoms_that_took_a_like_atom's_site": 2, "stored_energy_eV": 11.48, "stored_as_percent_of_the_kick": 12}, "energies_by_method": {"about": "Single points in VASP, without spin, on the r²SCAN structures from the kick of 97.2 eV, each less the perfect cell's energy in the same method. They show how far the methods agree on the energies behind the threshold, and aren't thresholds themselves.", "potential_energy_of_its_highest_frame": {"r²SCAN": {"eV": 68.12}, "PBEsol": {"eV": 63.75, "percent_over_r²SCAN": -6.4}, "RPBE": {"eV": 65.78, "percent_over_r²SCAN": -3.4}, "HSE06": {"eV": 67.36, "percent_over_r²SCAN": -1.1}, "with_other_settings": {"r²SCAN on four k-points": {"eV": 68.15, "percent_over_r²SCAN": 0.0}, "r²SCAN at 900 eV, with the PAW files Al_GW, N_h_GW": {"eV": 68.24, "percent_over_r²SCAN": 0.2}}, "the_methods_agree_on_its_sign": true}, "energy_stored_in_the_relaxed_damage": {"r²SCAN": {"eV": 11.48}, "PBEsol": {"eV": 10.87, "percent_over_r²SCAN": -5.3}, "RPBE": {"eV": 11.12, "percent_over_r²SCAN": -3.2}, "HSE06": {"eV": 11.37, "percent_over_r²SCAN": -1.0}, "with_other_settings": {"r²SCAN on four k-points": {"eV": 11.48, "percent_over_r²SCAN": 0.0}, "r²SCAN at 900 eV, with the PAW files Al_GW, N_h_GW": {"eV": 11.51, "percent_over_r²SCAN": 0.3}}, "the_methods_agree_on_its_sign": true}, "spin": "In r²SCAN, a start from parallel moments on the atoms around the damage finds no lower state with spin."}, "projectiles_from_r²SCAN's_threshold_for_any_damage": {"about": "The least energy with which each could hand a free atom of this element 93.0 eV, in one head-on collision. These aren't a real ion's thresholds: it loses energy on its way in and pushes on several atoms at once, but in a compound can hand on more by way of another element's atom.", "ions_eV": {"H": 670.0, "He": 207.0, "B": 114.0, "F": 95.9, "Ar": 96.6, "As": 119.0, "Xe": 164.0}, "electron_keV": 685.0}, "structures": {"about": "Lengths are in Å, positions are Cartesian, and atoms are counted from 0.", "primitive_cell": {"symbols": ["Al", "Al", "N", "N"], "cell": [[3.1032, 0.0, 0.0], [-1.5516, 2.6875, 0.0], [0.0, 0.0, 4.9755]], "positions": [[0.0, 1.7916, 4.9638], [1.5516, 0.8958, 2.4761], [0.0, 1.7916, 1.8864], [1.5516, 0.8958, 4.3742]]}, "struck_atom_of_the_primitive_cell": 0, "supercell_in_primitive_vectors": [[3, 3, -2], [-3, -3, -2], [1, 5, 0]], "struck_atom_of_the_supercell": {"number": 0, "starts_at": [-3.103, -3.583, -4.987]}, "supercell_after_the_kick_of_97.2_eV": {"symbols": ["Al", "Al", "N", "N", "Al", "Al", "N", "N", "Al", "Al", "N", "N", "Al", "Al", "N", "N", "Al", "Al", "N", "N", "Al", "Al", "N", "N", "Al", "Al", "N", "N", "Al", "Al", "N", "N", "Al", "Al", "N", "N", "Al", "Al", "N", "N", "Al", "Al", "N", "N", "Al", "Al", "N", "N", "Al", "Al", "N", "N", "Al", "Al", "N", "N", "Al", "Al", "N", "N", "Al", "Al", "N", "N", "Al", "Al", "N", "N", "Al", "Al", "N", "N", "Al", "Al", "N", "N", "Al", "Al", "N", "N", "Al", "Al", "N", "N", "Al", "Al", "N", "N", "Al", "Al", "N", "N", "Al", "Al", "N", "N", "Al", "Al", "N", "N", "Al", "Al", "N", "N", "Al", "Al", "N", "N", "Al", "Al", "N", "N", "Al", "Al", "N", "N", "Al", "Al", "N", "N", "Al", "Al", "N", "N", "Al", "Al", "N", "N", "Al", "Al", "N", "N", "Al", "Al", "N", "N", "Al", "Al", "N", "N", "Al", "Al", "N", "N", "Al", "Al", "N", "N", "Al", "Al", "N", "N", "Al", "Al", "N", "N", "Al", "Al", "N", "N", "Al", "Al", "N", "N", "Al", "Al", "N", "N", "Al", "Al", "N", "N", "Al", "Al", "N", "N", "Al", "Al", "N", "N", "Al", "Al", "N", "N", "Al", "Al", "N", "N", "Al", "Al", "N", "N"], "cell": [[4.6548, 8.0624, -9.9511], [-4.6548, -8.0624, -9.9511], [-4.6548, 13.4373, 0.0]], "positions": [[1.53, -2.72, -4.11], [-1.63, -4.52, -7.5], [-3.13, -3.57, -8.1], [-1.56, -4.68, -5.71], [-4.62, -0.93, -4.99], [-3.11, -1.81, -7.41], [-4.66, -0.89, -8.09], [-3.08, -1.61, -5.62], [-6.21, 1.79, -4.97], [-4.65, 0.87, -7.44], [-6.2, 1.79, -8.05], [-4.67, 0.91, -5.56], [-7.76, 4.46, -4.97], [-6.2, 3.58, -7.45], [-7.75, 4.47, -8.06], [-6.21, 3.58, -5.56], [-1.56, -0.9, -9.96], [0.0, -1.79, -12.44], [-1.56, -0.9, -13.05], [0.0, -1.79, -10.54], [-1.6, -0.87, -4.98], [-0.02, -1.8, -7.5], [-1.54, -0.9, -8.07], [1.55, -0.88, -8.02], [-1.56, -0.87, 0.02], [-0.11, -1.74, -2.41], [-1.56, -0.86, -3.08], [0.0, -1.79, -0.58], [-3.11, 1.79, -9.97], [-1.55, 0.89, -12.46], [-3.12, 1.8, -13.06], [-1.57, 0.89, -10.57], [-3.11, 1.77, -4.99], [-1.56, 0.89, -7.48], [-3.11, 1.79, -8.07], [-1.51, 0.93, -5.58], [-3.08, 1.8, -0.02], [-1.56, 0.92, -2.51], [-3.11, 1.79, -3.09], [-1.53, 0.91, -0.62], [-4.65, 4.46, -4.98], [-3.11, 3.58, -7.47], [-4.66, 4.48, -8.05], [-3.1, 3.57, -5.58], [-4.64, 4.47, 0.0], [-3.1, 3.58, -2.51], [-4.66, 4.46, -3.08], [-3.1, 3.59, -0.61], [-6.24, 7.12, -4.99], [-4.68, 6.28, -7.46], [-6.22, 7.13, -8.12], [-4.64, 6.24, -5.56], [-0.02, 1.8, -9.99], [1.55, 0.9, -12.44], [0.0, 1.78, -13.03], [1.56, 0.9, -10.53], [-0.02, 1.87, -5.02], [1.55, 0.97, -7.56], [-0.02, 1.81, -8.09], [1.56, 1.05, -5.65], [0.01, 1.8, -0.02], [1.55, 0.89, -2.54], [0.01, 1.79, -3.13], [1.55, 0.86, -0.66], [0.02, 1.82, 4.96], [1.55, 0.89, 2.49], [0.03, 1.78, 1.85], [1.54, 0.84, 4.38], [-1.56, 4.48, -9.97], [0.02, 3.6, -12.49], [-1.56, 4.49, -13.04], [-0.05, 3.57, -10.55], [-1.56, 4.5, -5.02], [0.01, 3.61, -7.54], [-1.57, 4.5, -8.07], [0.0, 3.64, -5.62], [-1.54, 4.48, -0.01], [0.01, 3.58, -2.52], [-1.55, 4.47, -3.12], [0.0, 3.58, -0.64], [-3.11, 7.17, -9.95], [-1.55, 6.27, -12.45], [-3.11, 7.18, -13.03], [-1.56, 6.28, -10.54], [-3.13, 7.18, -4.98], [-1.56, 6.28, -7.48], [-3.12, 7.19, -8.03], [-1.56, 6.31, -5.58], [-3.09, 7.14, 0.02], [-1.54, 6.25, -2.51], [-3.11, 7.14, -3.09], [-1.55, 6.27, -0.62], [-4.67, 9.85, -9.96], [-3.1, 8.96, -12.44], [-4.66, 9.85, -13.03], [-3.11, 8.96, -10.53], [-4.98, 9.78, -5.16], [-3.14, 8.98, -7.47], [-4.68, 9.86, -8.06], [-3.1, 9.09, -5.5], [-4.64, 9.85, 0.03], [-3.11, 8.85, -2.41], [-4.57, 9.91, -3.17], [-3.08, 8.95, -0.57], [1.56, 4.48, -10.16], [3.08, 3.57, -12.46], [1.58, 4.49, -12.69], [3.19, 3.56, -10.56], [1.56, 4.48, -5.02], [3.1, 3.6, -7.52], [1.57, 4.48, -8.15], [3.12, 3.61, -5.6], [1.54, 4.48, -0.02], [3.09, 3.59, -2.51], [1.55, 4.48, -3.12], [3.09, 3.57, -0.62], [0.0, 7.17, -9.97], [1.53, 6.27, -12.47], [-0.02, 7.18, -13.03], [1.56, 6.34, -10.54], [0.04, 7.12, -5.02], [1.57, 6.25, -7.53], [0.0, 7.15, -8.08], [1.57, 6.25, -5.61], [0.0, 7.16, -0.02], [1.55, 6.27, -2.51], [-0.01, 7.18, -3.12], [1.54, 6.27, -0.63], [-1.55, 9.85, -9.95], [0.0, 8.96, -12.44], [-1.56, 9.86, -13.01], [0.0, 8.98, -10.53], [-1.34, 9.76, -5.22], [0.07, 8.93, -7.54], [-1.54, 9.85, -8.01], [0.14, 8.9, -5.64], [-1.54, 9.85, 0.03], [0.01, 8.96, -2.53], [-1.64, 9.91, -3.19], [-0.02, 8.97, -0.64], [-3.11, 12.55, -9.96], [-1.56, 11.64, -12.43], [-3.1, 12.54, -13.01], [-1.56, 11.65, -10.52], [-3.12, 12.77, -5.21], [-1.55, 11.65, -7.5], [-4.58, 11.61, -5.52], [-1.63, 11.62, -5.53], [-3.1, 12.55, 0.02], [-1.46, 11.7, -2.42], [-3.1, 12.43, -3.2], [-1.55, 11.64, -0.58], [3.11, 7.15, -5.0], [4.66, 6.27, -7.45], [3.12, 7.17, -8.05], [4.67, 6.25, -5.56], [1.64, 9.87, -5.01], [3.15, 8.97, -7.46], [1.59, 9.86, -8.08], [3.13, 8.91, -5.57], [0.0, 12.55, -4.97], [1.58, 11.65, -7.46], [0.0, 12.54, -8.05], [1.49, 11.65, -5.57], [0.01, 12.55, 0.02], [1.58, 11.65, -2.5], [0.01, 12.56, -3.08], [1.54, 11.64, -0.6], [-1.53, 15.23, -9.97], [-0.01, 14.3, -12.44], [-1.53, 15.21, -13.03], [0.02, 14.32, -10.55], [-1.52, 15.29, -5.01], [0.01, 14.34, -7.47], [-1.53, 15.24, -8.08], [-0.01, 14.33, -5.57], [-1.56, 15.21, -0.04], [0.02, 14.35, -2.49], [-1.56, 15.21, -3.11], [0.0, 14.33, -0.61], [3.13, 12.53, -4.99], [4.66, 11.65, -7.41], [3.1, 12.56, -8.09], [4.46, 11.53, -5.63], [1.57, 15.22, -4.98], [3.12, 14.33, -7.46], [1.56, 15.23, -8.05], [3.1, 14.34, -5.57], [0.01, 17.92, -4.98], [1.56, 17.02, -7.45], [0.02, 17.92, -8.05], [1.55, 17.02, -5.56]]}}, "run_times": ["r²SCAN relaxation of the crystal's own cell in VASP (4 atoms): 152 s on 16 vCPUs (AMD EPYC).", "r²SCAN relaxation in VASP (192 atoms): 299 s on 32 vCPUs (Intel Xeon).", "a leg of a r²SCAN trajectory in VASP, 39 runs (192 atoms): 363 to 3,736 s each on 32 vCPUs (AMD EPYC, Intel Xeon).", "r²SCAN relaxation after a trajectory, in VASP, 2 runs (192 atoms): 581 to 753 s each on 32 vCPUs (AMD EPYC).", "single points in VASP (r²SCAN, PBEsol, RPBE), 3 runs (192 atoms): 198 to 279 s each on 32 vCPUs (AMD EPYC).", "single point in VASP (r²SCAN), 7 runs (192 atoms): 247 to 542 s each on 32 vCPUs (AMD EPYC, Intel Xeon).", "single points in VASP (r²SCAN, HSE06), 3 runs (192 atoms): 705 to 1,222 s each on 32 vCPUs (AMD EPYC, Intel Xeon).", "r²SCAN single point in VASP, with Bader's charges by critic2 (192 atoms): 220 s on 32 vCPUs (AMD EPYC)."]}